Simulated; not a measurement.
{"material": "GaN with Gd on 8.33% of the cation sites, as a (0001) film at -2% biaxial strain", "series": ["GaN with 4 X on cation sites, in a cell of 48 formula units, as a film at -2% strain: the element X changes", "GaN with 4 Gd on cation sites, in a cell of 48 formula units, as a film: the strain changes", "GaN with n Gd on cation sites, in a cell of 48 formula units, as a film at -2% strain: the number n changes"], "method": "Plane-wave PAW DFT in our DFT code, with static nuclei, in a neutral periodic cell of 48 formula units, Ga44Gd4N48. Structures were searched with the learned potential PET-MAD, which also proposed the steps, and relaxed on r²SCAN+rVV10's forces at the k-point (¼, ¼, ¼). Values in r²SCAN, PBEsol and LDA are each relaxed again in that functional, on its own lattice, and HSE06's are single points on the r²SCAN+rVV10 structures. Energies, gaps and charges are taken on four k-points that include Γ, after a search for lower electronic states, which also tries spin in the main method, and in the others if the gap is narrow. A gap is between the last filled and the first empty level there, a defect's included. The smooth cutoff is centred at 570 eV, or 510 eV in HSE06. The film is a bulk cell with no surfaces, whose plane is held at this strain from the same composition's stress-free wurtzite phase (positive is tensile). Its height is free. The cations are in one fixed quasi-random arrangement. The 4f shell of Gd is held in the core. Coordinations are Hoppe's effective ones, with their weighted bond lengths. The dopants' and vacancies' sites aren't searched again in the reversed state, so it can differ in energy. Uniform reversal is a climbing elastic band on which the columns of atoms along c are held in step. The atoms are otherwise free. A barrier is its top over the starting state. That top wasn't tested for a second unstable direction, so a lower way may lie beside it. The polarisation is half the charge that a reversal moves along c, by Berry phases. Those phases, and the images' and the reversed state's energies, are at (¼, ¼, ¼). The steepest slope is the field along c at which the band's own path would run downhill throughout. Nothing is relaxed in a field, so it only estimates the intrinsic coercive field. Real films switch by nuclei and moving walls, at lower fields. The free path holds no atoms, and its barrier depends on the cell's size. It was searched with PET-MAD, on which its way between the saddles rests. The other methods have only the saddle that is highest in the main one.", "known_errors": ["The checks against measurements give mean differences, for r²SCAN+rVV10 unless another method is named. Our marks were set beforehand. A value's is in brackets, and changes between compositions or stresses have to be within 50% of their size, with 80% going the right way.", "The polarisation, against the remanent one of AlScN, AlBN, AlYN, AlGdN, GaScN and ZnMgO films: 7% off on 15 values (mark 10%); the changes are 37% off; 6 of 6 go the right way. This met our marks.", "The steepest slope of a uniform reversal's energy against its polarisation, in stress-free cells, against alloy films' coercive fields: 4.0 times as large on 9 values (mark 50%). This missed our marks. In clamped AlScN it's 6 times. Films switch by nuclei and moving walls.", "That slope's relative changes, against those of coercive fields: the changes are 39% off; 12 of 14 go the right way. This met our marks.", "Barriers have no measured values. Other dopants weren't checked, nor the effects of vacancies.", "VASP's r²SCAN+rVV10 differs by 1% on 6 barriers (of 228 meV per formula unit on average).", "In undoped crystals, on 24 barriers (of 409 meV per formula unit on average), the differences from the RPA are 3% for r²SCAN+rVV10, 4% for r²SCAN, 8% for PBEsol, 4% for LDA and 2% for HSE06.", "The free path is searched twice, the second time harder, and the lower sound one is kept. ", "Our DFT code warns that the Berry phases' mesh is coarse, but 2×2×4 k-points changed 7 polarisations by 0.2% at most.", "Another quasi-random arrangement of the dopants changed 12 uniform barriers by 4% on average, and 19 meV per formula unit at most."], "starting_state": {"r²SCAN+rVV10": {"a_A": 3.17, "c_A": 5.289, "c_over_a": 1.668, "mean_u": 0.373, "least_and_most_buckling_of_a_column_A": [0.53, 0.73], "volume_per_cation_site_A3": 23.02, "by_element": {"Ga": {"coordination": 4.0, "bond_A": 1.935, "bader_charge_e": 1.66}, "Gd": {"coordination": 4.0, "bond_A": 2.208, "bader_charge_e": 1.89}, "N": {"coordination": 3.8, "bond_A": 1.943, "bader_charge_e": -1.68}}, "mean_stress_in_the_plane_GPa": -8.1}, "gap_eV": {"r²SCAN+rVV10": 2.4, "HSE06": 3.29}}, "uniform_reversal": {"by the layered hexagonal structure": {"motion": "Each buckled layer flattens, and buckles the other way.", "barrier_meV_per_formula_unit": {"r²SCAN+rVV10": 594.7, "r²SCAN": 571.2, "PBEsol": 560.4, "LDA": 593.8, "HSE06": 576.9}, "polarisation_uC_per_cm2": {"r²SCAN+rVV10": 136.0, "r²SCAN": 135.2, "PBEsol": 135.7, "LDA": 138.6}, "steepest_slope_as_a_field_there_and_back_MV_per_cm": {"r²SCAN+rVV10": [50.7, 51.2], "r²SCAN": [50.8, 51.1], "PBEsol": [48.4, 49.2], "LDA": [52.5, 53.7]}, "reversed_state's_energy_meV_per_formula_unit": {"r²SCAN+rVV10": 0.5, "r²SCAN": 0.4, "PBEsol": 0.3, "LDA": 0.4}, "r²SCAN+rVV10": {"anions'_mean_travel_against_the_cations_A": 1.343, "effective_charge_of_an_anion_over_that_travel_e": -2.91, "images": {"charge_switched_uC_per_cm2": [0.0, 1.5, 11.6, 33.0, 61.8, 95.6, 133.3, 171.6, 206.8, 238.2, 260.8, 270.8, 272.0], "energy_meV_per_formula_unit": [0.0, 11.2, 77.8, 231.3, 415.8, 552.9, 595.5, 560.1, 433.5, 239.1, 76.7, 9.9, 0.5], "largest_force_left_eV_per_A": 0.06}}, "top": {"r²SCAN+rVV10": {"a_A": 3.17, "c_A": 5.644, "c_over_a": 1.78, "mean_u": 0.4973, "least_and_most_buckling_of_a_column_A": [0.0, 0.02], "volume_per_cation_site_A3": 24.56, "by_element": {"Ga": {"coordination": 3.2, "bond_A": 1.85, "bader_charge_e": 1.65}, "Gd": {"coordination": 4.2, "bond_A": 2.232, "bader_charge_e": 1.95}, "N": {"coordination": 3.0, "bond_A": 1.853, "bader_charge_e": -1.67}}, "mean_stress_in_the_plane_GPa": -16.8}, "gap_eV": {"r²SCAN+rVV10": 2.07, "HSE06": 2.92}}}}, "lowest_free_path_found": {"search": "PET-MAD relaxed 10 paths, towards 1 reversed state. The one that was kept, by its r²SCAN+rVV10 top, began as the route by the layered hexagonal structure, taken by single columns. It has 20 high summits in PET-MAD, of which r²SCAN+rVV10 refined 2.", "barrier_meV_per_formula_unit": {"r²SCAN+rVV10": 106.3, "r²SCAN": 98.9, "PBEsol": 99.8, "LDA": 107.8, "HSE06": 95.0}, "r²SCAN+rVV10": {"barrier_eV_per_cell": 5.1, "barrier_over_the_lowest_uniform_one": 0.18, "columns_at_the_top": {"under a fifth of the way": 13, "on their way": 1, "over four fifths of the way": 10}}, "top": {"r²SCAN+rVV10": {"a_A": 3.17, "c_A": 5.432, "c_over_a": 1.714, "mean_u": 0.4803, "least_and_most_buckling_of_a_column_A": [-0.78, 0.79], "volume_per_cation_site_A3": 23.64, "by_element": {"Ga": {"coordination": 3.9, "bond_A": 1.928, "bader_charge_e": 1.66}, "Gd": {"coordination": 4.0, "bond_A": 2.219, "bader_charge_e": 1.91}, "N": {"coordination": 3.8, "bond_A": 1.936, "bader_charge_e": -1.68}}, "mean_stress_in_the_plane_GPa": -8.4}, "gap_eV": {"r²SCAN+rVV10": 2.2, "HSE06": 3.1}}}, "changes": {"from": "GaN with Gd on 8.33% of the cation sites, as a (0001) film at 0% biaxial strain", "the barrier to uniform reversal by the layered hexagonal structure, in meV per formula unit": {"r²SCAN+rVV10": 81.3, "r²SCAN": 67.4, "PBEsol": 74.6, "LDA": 82.5, "HSE06": 65.4, "methods_agree_on_the_sign": "yes"}, "the barrier on the lowest free path found, in meV per formula unit": {"r²SCAN+rVV10": 6.2, "r²SCAN": 4.7, "PBEsol": 5.7, "LDA": 7.0, "HSE06": 3.4, "methods_agree_on_the_sign": "yes"}, "the polarisation that reverses by the layered hexagonal structure, in μC/cm²": {"r²SCAN+rVV10": 8.8, "r²SCAN": 8.6, "PBEsol": 8.8, "LDA": 9.1, "methods_agree_on_the_sign": "yes"}}, "r²SCAN+rVV10_structure_at_the_top_by_the_layered_hexagonal_structure": {"cell_A": [[9.511, 0.0, 0.0], [0.0, 10.982, 0.0], [0.0, 0.0, 11.288]], "fractional_positions": {"Ga": "0.0021 0.0000 0.9635; 0.1703 0.2546 0.9998; 0.0014 0.1615 0.1839; 0.1631 0.4247 0.2135; 0.9878 0.9939 0.4544; 0.1535 0.2494 0.4131; 0.9983 0.1744 0.7431; 0.1566 0.4149 0.7080; 0.0053 0.5052 0.9877; 0.1729 0.7503 0.9489; 0.0095 0.6755 0.2084; 0.1745 0.9123 0.1731; 0.9891 0.4989 0.4650; 0.1457 0.7517 0.4664; 0.9975 0.6624 0.7531; 0.1579 0.9186 0.7164; 0.3361 0.0026 0.9572; 0.4969 0.2505 0.9861; 0.3353 0.1650 0.2115; 0.5000 0.4094 0.2246; 0.5128 0.2464 0.4582; 0.3229 0.1609 0.7071; 0.3337 0.5010 0.9623; 0.4974 0.7516 0.9660; 0.3303 0.6702 0.2297; 0.5027 0.9216 0.2384; 0.5085 0.7506 0.4922; 0.3218 0.6755 0.6994; 0.4991 0.9187 0.6894; 0.6628 0.9958 0.9383; 0.8330 0.2464 0.9762; 0.6688 0.1575 0.1826; 0.8339 0.4096 0.1813; 0.6819 0.0041 0.4963; 0.8389 0.2456 0.4647; 0.6656 0.1631 0.7460; 0.8390 0.4195 0.7808; 0.6609 0.5054 0.9782; 0.8301 0.7538 0.9659; 0.8454 0.9213 0.2220; 0.6778 0.4963 0.4879; 0.8352 0.7458 0.5151; 0.6676 0.6754 0.7328; 0.8401 0.9183 0.7318", "Gd": "0.3181 0.9975 0.4539; 0.5041 0.4140 0.7270; 0.3248 0.5009 0.4667; 0.6763 0.6692 0.2397", "N": "0.0018 0.9973 0.1632; 0.1636 0.2501 0.2083; 0.0028 0.1580 0.4638; 0.1329 0.4137 0.4059; 0.0040 0.0075 0.7522; 0.1629 0.2505 0.7017; 0.0065 0.1725 0.9605; 0.1755 0.4226 0.0140; 0.9919 0.5099 0.1837; 0.1770 0.7405 0.1619; 0.0009 0.6552 0.5123; 0.1284 0.9000 0.4021; 0.0083 0.4951 0.7662; 0.1618 0.7574 0.7507; 0.9953 0.6708 0.9464; 0.1740 0.9173 0.9849; 0.3322 0.9985 0.2300; 0.5018 0.2478 0.1847; 0.3370 0.1949 0.4215; 0.5218 0.4052 0.5029; 0.3223 0.9955 0.6793; 0.4887 0.2202 0.7553; 0.3308 0.1630 0.9942; 0.4966 0.4147 0.9446; 0.3401 0.5021 0.2463; 0.4800 0.7611 0.2661; 0.3226 0.6993 0.4980; 0.5222 0.9176 0.4916; 0.3099 0.5079 0.6833; 0.5021 0.7472 0.6888; 0.3410 0.6630 0.9297; 0.4946 0.9140 0.9331; 0.6720 0.9902 0.2030; 0.8362 0.2435 0.1944; 0.6754 0.1609 0.4447; 0.8351 0.4085 0.4845; 0.6668 0.9978 0.7292; 0.8261 0.2544 0.7440; 0.6657 0.1600 0.9813; 0.8343 0.4163 0.9748; 0.6619 0.4809 0.1806; 0.8713 0.7667 0.2711; 0.6728 0.6602 0.4623; 0.8402 0.9155 0.5192; 0.6863 0.5212 0.7815; 0.8365 0.7500 0.7067; 0.6648 0.6770 0.0074; 0.8337 0.9159 0.9320"}}, "run_times": ["one route's r²SCAN+rVV10 relaxations and elastic bands in our DFT code, with starts and steps from PET-MAD (96 atoms): 1,701 s on 8 vCPUs (Intel Xeon).", "a search for paths with PET-MAD, and its r²SCAN+rVV10 saddles in our DFT code, 2 runs (96 atoms): 1,871 to 4,100 s each on 16 vCPUs (AMD EPYC, Intel Xeon).", "r²SCAN+rVV10 single points in our DFT code, with a search for lower electronic states and Bader charges (96 atoms): 800 s on 8 vCPUs (Intel Xeon).", "the phases, bands and saddle relaxed again in r²SCAN, in our DFT code, with steps from PET-MAD (96 atoms): 926 s on 8 vCPUs (Intel Xeon).", "r²SCAN single points in our DFT code, with a search for lower electronic states (96 atoms): 379 s on 8 vCPUs (Intel Xeon).", "the phases, bands and saddle relaxed again in PBEsol, in our DFT code, with steps from PET-MAD (96 atoms): 439 s on 8 vCPUs (AMD EPYC).", "PBEsol single points in our DFT code, with a search for lower electronic states (96 atoms): 364 s on 8 vCPUs (Intel Xeon).", "the phases, bands and saddle relaxed again in LDA, in our DFT code, with steps from PET-MAD (96 atoms): 791 s on 8 vCPUs (Intel Xeon).", "LDA single points in our DFT code, with a search for lower electronic states (96 atoms): 238 s on 8 vCPUs (Intel Xeon).", "HSE06 single points in our DFT code, with a search for lower electronic states (96 atoms): 1,891 s on 16 vCPUs (AMD EPYC).", "r²SCAN+rVV10 single points in our DFT code, with a search for lower electronic states and Berry phases (96 atoms): 1,222 s on 8 vCPUs (Intel Xeon).", "r²SCAN single points in our DFT code, with a search for lower electronic states and Berry phases (96 atoms): 1,334 s on 8 vCPUs (Intel Xeon).", "PBEsol single points in our DFT code, with a search for lower electronic states and Berry phases (96 atoms): 401 s on 8 vCPUs (Intel Xeon).", "LDA single points in our DFT code, with a search for lower electronic states and Berry phases (96 atoms): 280 s on 8 vCPUs (Intel Xeon)."]}